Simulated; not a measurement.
{"formula": "CaSn5", "space_group": "Immm", "property": "orbital make-up of the electronic states", "method": {"name": "r²SCAN, with Löwdin's projections of the states", "program": "our DFT code", "known_error": "In our tests on 61 crystals, our DFT code and VASP agreed within 0.05 eV on a centre and 1 point on a share nine times in ten, but another choice of orbitals often changes a share by 10 to 60% of itself, and typically moves a centre by 0.1 eV, or by 0.3 for an early metal's d and 0.7 for a metal's p."}, "notes": ["Our DFT code projects the states on free atoms' orbitals, made orthogonal by Löwdin's method, and our own script averages over energy, so counts and shares are approximate.", "A shell's centre is the mean energy of the middle 80% of its filled states, over all its element's atoms, and its marks are the means around their 10% and 90% points. Its count includes its share of the bonds, so a formally empty shell has one too.", "Energies are from the Fermi level, and states are counted down to −17 eV. A shell may have gaps between its marks, so its centre is a mean and needn't be a level. Weight in a distant band can pull a mark far out, and the centre too.", "Densities of states are of both spins, and are converged to about 5%, except beside narrow peaks and in dips. Those at the Fermi level are averaged over about 0.1 eV, so beside a steep edge they take in its tail.", "The rest of the states lies in shells that aren't named, such as most elements' outer s, or in no orbital, as between the atoms. Most metals' empty p shells aren't projected on, so their neighbours' counts and shares take in part of that weight.", "The empty d shell of Ca is projected on for the shares, and not for the counts.", "The d shell of Ca is wide enough to take in part of the neighbours' states, so its weight at the Fermi level can be too high.", "These states are calculated without spin–orbit coupling, which would split Sn 5p.", "The remaining notes are on the crystal's structure and ground state.", "r²SCAN puts grey tin, the reference for Sn, about 0.1 eV per atom too far below white tin, the metal (against the real difference in Mehl et al., arXiv:2010.07168). So a metal's formation energy can be about 0.1 eV too high for each Sn atom, as our fit to measured intermetallics also finds, with a wide scatter. That changes its energy above the hull only where elemental Sn is a competing phase."], "values": {"filled_shells": {"Sn 5s": {"electrons_per_atom": 1.6, "centre_eV": -6.9, "lower_mark_eV": -10.0, "upper_mark_eV": -2.3}, "Sn 5p": {"electrons_per_atom": 2.6, "centre_eV": -2.95, "lower_mark_eV": -7.9, "upper_mark_eV": -0.6}}, "states_at_the_fermi_level_per_eV_per_atom": 0.41, "mean_states_per_eV_per_atom_in_ranges_from_the_fermi_level": {"−1.5 to 0 eV": 0.49, "−0.3 to 0 eV": 0.48, "0 to 0.3 eV": 0.45, "0 to 1.5 eV": 0.44}, "shares_at_the_fermi_level_percent": {"Sn 5p": 71, "Sn 5s": 14, "Ca 3d": 11, "the rest": 4}, "states_at_the_fermi_level_per_eV_per_atom_of_its_element": {"Ca 3d": 0.28, "Sn 5s": 0.07, "Sn 5p": 0.35}}, "structure": {"cell": {"a": 4.472, "b": 6.825, "c": 11.052}, "sites": [["Ca", "2a", 0, 0, 0], ["Sn", "2d", 0.5, 0, 0.5], ["Sn", "8l", 0, 0.219, 0.3387]], "relaxed_in": "r²SCAN", "starting_structure": "a calculated one from the Alexandria database"}, "ground_state": {"method": "r²SCAN", "program": "our DFT code", "energy_above_hull_meV_per_atom": 98, "magnetic_order": "none"}, "notes_on_the_results": {"notes": ["Within 1.5 eV of the Fermi level the density of states, per eV and atom and averaged over about 0.1 eV, is highest (0.57) at the lower end of that range. Within 1.5 eV of the Fermi level it is lowest (0.36) at +0.60 eV."]}, "run_times": {"this_property": ["Our DFT code, r²SCAN single point with density of states, 2 runs (6 atoms, 9×9×9 k-mesh, 16×16×16 k-mesh for the density of states): 15 to 51 s each on 16 vCPUs.", "Of these, the runs added for the analysis of the shells (methods run: r²SCAN) used 4.0 vCPU-minutes.", "Of these, the runs added for the analysis of the Fermi level (methods run: r²SCAN) used 14 vCPU-minutes.", "A calculation may also rest on runs that weren't added for it."]}}